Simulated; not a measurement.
{"formula": "MoSnSb", "space_group": "Fddd", "property": "relaxed structure and formation energy", "method": {"name": "r²SCAN", "program": "dft", "known_error": "On compounds other than oxides and halides in our tests, it missed measured formation enthalpies by 0.06 eV per atom and volumes by 1.6% on average. Its competing phases and elements may have used any of our builds. Put on one zero, their energies agreed within 0.13 meV per atom in nine of ten, but about one magnetic run in fifty ended in another state."}, "notes": ["A learned potential took the relaxation's first steps, and DFT finished it. No distortion of lower symmetry was looked for, except any that an order of spins or orbitals brings, so the crystal may be unstable against one.", "The values with spin–orbit coupling rest on a further run, with no atom moved. All the others leave it out.", "The hull is built from a list of measured and predicted phases of these elements, in the same method. Most of those were relaxed by a learned potential and then loosely by DFT, which in a few left the potential's cell as it was.", "In our tests the cohesive energies of 22 transition metals missed by 0.4 eV per atom on average, and a compound carries its elements' errors in proportion.", "The states at the Fermi level are averaged over about 0.1 eV.", "The formation energy is relative to bcc Mo, grey Sn and rhombohedral Sb.", "Our list of phases has no other structure of this formula, so none was compared.", "r²SCAN puts grey tin, the reference for Sn, about 0.1 eV per atom too far below white tin, the metal (against the real difference in Mehl et al., arXiv:2010.07168). So a metal's formation energy can be about 0.1 eV too high for each Sn atom, as our fit to measured intermetallics also finds, with a wide scatter. That changes its energy above the hull only where elemental Sn is a competing phase."], "structure": {"origin_choice": 2, "cell": {"a": 5.708, "b": 9.801, "c": 18.157}, "sites": [["Mo", "16g", 0.125, 0.125, 0.2554], ["Sn", "16g", 0.125, 0.125, 0.5455], ["Sb", "16f", 0.125, 0.2819, 0.125]], "relaxed_in": "r²SCAN", "before_relaxation": {"source": "a calculated one from the Alexandria database", "space_group": "Fddd", "origin_choice": 2, "cell": {"a": 5.715, "b": 9.842, "c": 18.277}, "sites": [["Mo", "16g", 0.125, 0.125, 0.255], ["Sn", "16g", 0.125, 0.125, 0.5455], ["Sb", "16f", 0.125, 0.2834, 0.125]]}}, "values": {"formation_energy_eV_per_atom": 0.114, "energy_above_hull_meV_per_atom": 127, "cohesive_energy_eV_per_atom": 3.7, "band_gap_eV": 0.0, "states_at_fermi_level_per_eV_per_atom": 0.73, "unenhanced_sommerfeld_coefficient_mJ_per_K2_per_mol_of_atoms": 1.72, "density_g_per_cm3": 8.8, "volume_Å3_per_atom": 21.16, "magnetic_order": "none", "formation_energy_with_spin_orbit_eV_per_atom": 0.118, "band_gap_with_spin_orbit_eV": 0.0, "states_at_fermi_level_with_spin_orbit_per_eV_per_atom": 0.73, "dimensions_of_bonding": 3, "is_polar": false, "nearest_neighbours_Å": {"Mo–Sb": 2.75, "Sn–Sn": 2.89}, "neighbours": {"Mo": "4 Sb (2 at 2.75 and 2 at 2.82 Å), 2 Mo at 2.84 Å and 4 Sn (2 at 2.93 and 2 at 3.00 Å)", "Sn": "3 Sn (1 at 2.89 and 2 at 3.28 Å), 4 Mo (2 at 2.93 and 2 at 3.00 Å) and 6 Sb (2 at 3.53 and 4 at 3.55 Å)", "Sb": "4 Mo (2 at 2.75 and 2 at 2.82 Å), 3 Sb (1 at 3.08 and 2 at 3.39 Å) and 6 Sn (2 at 3.53 and 4 at 3.55 Å)"}, "lowest_mixture_of_other_formulas": [{"formula": "SnSb", "space_group": "C2/m", "share_of_atoms": 0.667, "formation_energy_eV_per_atom": -0.019, "structure_is_by_analogy": true}, {"formula": "Mo", "share_of_atoms": 0.333}], "energy_above_that_mixture_meV_per_atom": 127}, "notes_on_the_results": {"notes": ["No lower state came from starting with parallel or opposed spins."]}, "run_times": {"relaxation_and_ground_state": ["The learned potential PET-MAD, first guess at the structure, which DFT may not use (12 atoms): 20 s on 4 vCPUs (AMD EPYC).", "r²SCAN single point, 9 runs (12 atoms): from 13 s (135 k-points, light settings) to 39 s (135 k-points, spin-polarised, light settings) on 4 vCPUs (Intel Xeon), summing to 3.8 min.", "r²SCAN single point, 4 runs: from 10 s (12 atoms, 375 k-points) to 34 s (24 atoms, 72 k-points, spin-polarised, light settings) on 16 vCPUs (Intel Xeon), summing to 76 s.", "r²SCAN relaxation (12 atoms, 160 k-points, 7 steps): 25 s on 16 vCPUs (Intel Xeon).", "r²SCAN single point with band energies (12 atoms, 192 k-points, bands at 161 k-points): 27 s on 16 vCPUs (Intel Xeon).", "r²SCAN single point with density of states (12 atoms, 75 k-points, 600-point k-mesh for the density of states): 8 s on 16 vCPUs (Intel Xeon).", "r²SCAN+SOC single point with density of states (12 atoms, 75 k-points, 600-point k-mesh for the density of states): 16 s on 16 vCPUs (AMD EPYC).", "Together these used 57 vCPU-minutes."]}}